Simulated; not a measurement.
{"formula": "MgCd4Te5", "space_group": "R3m", "property": "surface energy and band edges", "of": {"face": "(1 0 -1 1)", "terminations": ["Cd, with Te at 0.20 Å, Cd at 0.80 Å, Te at 1.00 Å, Cd at 1.59 Å, Te at 1.79 Å and Mg at 2.38 Å beneath it as cut", "Te, with Cd at 0.20 Å, Te at 0.80 Å and Mg at 1.00 Å beneath it as cut"]}, "method": {"name": "r²SCAN+rVV10 on a slab", "program": "dft"}, "notes": ["The cut breaks 6.9 Cd–Te (2.82 Å) and 1.2 Mg–Te (2.80 Å) bonds per nm², for the two new faces together.", "The slab's two sides differ, so its energy and stress are their means, and any pair of numbers is in the order of the terminations.", "The slab is bare and stoichiometric. A learned potential (PET-OMat) chose its cut.", "The values leave out spin–orbit coupling.", "The remaining notes are on the crystal's structure and ground state.", "The gap in r²SCAN+rVV10 is typically 20 to 30% too narrow, by our tests.", "With spin–orbit coupling a gap in r²SCAN+rVV10 is usually too narrow, so it needn't be nearer the real one than the gap without."], "caution": "Some of these results are doubtful; see the notes after them.", "structure": {"cell": {"a": 4.601, "c": 56.287}, "sites": [["Mg", "3a", 0, 0, 0], ["Cd", "3a", 0, 0, 0.1998], ["Cd", "3a", 0, 0, 0.3991], ["Cd", "3a", 0, 0, 0.6001], ["Cd", "3a", 0, 0, 0.7995], ["Te", "3a", 0, 0, 0.1496], ["Te", "3a", 0, 0, 0.3488], ["Te", "3a", 0, 0, 0.5499], ["Te", "3a", 0, 0, 0.7493], ["Te", "3a", 0, 0, 0.9504]], "relaxed_in": "r²SCAN+rVV10", "starting_structure": "a calculated one from the Alexandria database", "slab": {"atoms": 50, "thickness_A": 19.9, "surface_cell": {"a": 4.6, "b": 18.95, "gamma": 97.0}}}, "values": {"mean_surface_energy_J_per_m2": null, "ionisation_energy_eV": null, "electron_affinity_eV": null}, "ground_state": {"method": "r²SCAN+rVV10", "program": "dft", "energy_above_hull_meV_per_atom": 1, "magnetic_order": "none"}, "notes_on_the_results": {"notes": ["As cut, the slab has an electric field inside, from a polar cut or from charge that passes between its sides, and it wasn't relaxed. Another termination of this face needn't have one. Such a field tilts a slab's levels, and makes its energy depend on its thickness. So its figures are unreliable, and none is given as a value."], "on_the_method": {"known_error": "None applies, since it gives no value."}}, "run_times": {"this_property": ["The learned potential PET-OMat, first guess at the structure, which DFT may not use (10 atoms): 7 s on 4 vCPUs (Intel Xeon).", "The learned potential PET-OMat, screening and relaxations of candidate slabs, 4 runs (at most 128 atoms): from 34 s (1 face) to 4.3 min (14 faces) on 16 vCPUs, summing to 7.7 min.", "r²SCAN+rVV10 relaxation in a fixed cell, 4 runs (cell with vacuum): from 50 s (50 atoms, 3 k-points, 4 steps) to 2.5 min (80 atoms, 4 k-points, 5 steps) on 16 vCPUs (AMD EPYC), summing to 6.0 min.", "r²SCAN+rVV10 single point, 17 runs: from 24 s (50 atoms, 2 k-points, cell with vacuum) to 6.8 min (80 atoms, 21 k-points, cell with vacuum) on 16 vCPUs (AMD EPYC), summing to 39 min.", "r²SCAN+rVV10 single point, 4 runs (10 atoms): from 15 s (55 k-points) to 33 s (66 k-points) on 4 vCPUs (AMD EPYC), summing to 1.8 min.", "r²SCAN+rVV10 single point with band energies, 2 runs (80 atoms, cell with vacuum): 4.8 min (6 k-points, bands at 11 k-points) and 5.5 min (5 k-points, bands at 13 k-points) on 16 vCPUs (AMD EPYC).", "r²SCAN+rVV10 single point with band energies, 2 runs (10 atoms, bands at 1 k-point): 5 s (25 k-points) and 6 s (49 k-points) on 4 vCPUs (AMD EPYC).", "HSE06 single point (10 atoms, 49 k-points): 21 s on 16 vCPUs (AMD EPYC).", "HSE06 single point, 2 runs (50 atoms, cell with vacuum): 14 min (2 k-points) and 32 min (3 k-points) on 32 vCPUs (AMD EPYC).", "Together these used 42 vCPU-hours.", "These runs were for 6 cuts of its faces together."]}}